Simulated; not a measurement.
{"formula": "La2CuPdO6", "space_group": "P2_1/c", "property": "electric field gradients and quadrupole couplings", "method": {"name": "r²SCAN+U (U = 3 eV on Cu)", "program": "dft", "known_error": "In our tests on 74 crystals, none a known magnet or with a U, 83 quadrupole couplings lay typically 10% from the measured ones, but small ones can be far off, and in four salts with nearly degenerate d orbitals Fe's Mössbauer splittings were mostly 1.6 to 3 times too large."}, "notes": ["The gradients are for atoms at rest. Vzz is the tensor's principal value of largest size. A coupling is the size of eQVzz/h, for the isotope's tabulated quadrupole moment Q (Stone, IAEA, INDC(NDS)-0833, 2021). A site's number counts its element's sites in the structure's order.", "The gradients are those of the magnetic state, whose order, uneven filling of the orbitals or slight distortion can give a site a gradient or an asymmetry that the structure's symmetry forbids. Where it makes a site's atoms differ, the largest is given. An NQR line leaves out the hyperfine field of that order, which would split it.", "The remaining notes are on the crystal's structure and ground state.", "In our tests on ten oxides and oxychlorides of divalent Cu, the gap in r²SCAN with a U missed measured ones by 0.4 eV on average, and was from 1.0 too narrow to 0.4 too wide.", "r²SCAN+U can choose the wrong magnetic order, or give one to a crystal that really has none.", "Where Cu is beyond divalent, the gap and the moments can be false: r²SCAN with a U gave both to LaCuO₃, whose films are paramagnetic metals (Wang et al., arXiv:2504.07369, 2025)."], "caution": "The crystal's structure or ground state is in some doubt; see the notes after the results.", "values": {"sites": {"La": {"Vzz_1e21_V_per_m2": -10.3, "asymmetry": 0.25, "isotope": "139La", "quadrupole_coupling_size_MHz": 51.4, "highest_NQR_line_MHz": 10.9}, "Cu": {"Vzz_1e21_V_per_m2": -19.8, "asymmetry": 0.07, "Vzz_axis": "towards a neighbouring O", "isotope": "63Cu", "quadrupole_coupling_size_MHz": 105, "highest_NQR_line_MHz": 52.7}, "Pd": {"Vzz_1e21_V_per_m2": null}, "O1": {"Vzz_1e21_V_per_m2": 11.9, "asymmetry": 0.06, "isotope": "17O", "quadrupole_coupling_size_MHz": 7.39, "highest_NQR_line_MHz": 2.22}, "O2": {"Vzz_1e21_V_per_m2": 12.5, "asymmetry": 0.17, "isotope": "17O", "quadrupole_coupling_size_MHz": 7.74, "highest_NQR_line_MHz": 2.31}, "O3": {"Vzz_1e21_V_per_m2": 12.6, "asymmetry": 0.15, "isotope": "17O", "quadrupole_coupling_size_MHz": 7.83, "highest_NQR_line_MHz": 2.34}}}, "structure": {"cell": {"a": 5.462, "b": 5.496, "c": 9.961, "beta": 123.91}, "sites": [["La", "4e", 0.2603, 0.0416, 0.7485], ["Cu", "2a", 0, 0, 0], ["Pd", "2d", 0.5, 0, 0.5], ["O", "4e", 0.1834, 0.0103, 0.2623], ["O", "4e", 0.2536, 0.7106, 0.0466], ["O", "4e", 0.3365, 0.2076, 0.0473]], "relaxed_in": "r²SCAN+U (U = 3 eV on Cu)", "starting_structure": "a calculated one from the Alexandria database"}, "ground_state": {"method": "r²SCAN+U", "program": "dft", "energy_above_hull_meV_per_atom": 0, "magnetic_order": "antiferromagnetic"}, "notes_on_the_results": {"notes": ["In 10²¹ V/m², Vzz comes out as −3.43 (asymmetry 0.25) at Pd. That isn't given as a value, since it's what is left of large parts that cancel, on which our codes have disagreed.", "Among the atoms of Cu, Vzz lies along 2 different directions.", "By Löwdin's projections, Cu's d orbitals hold 9.25 electrons, and dxy + dx²−y² − (dxz + dyz)/2 − dz² is −0.61, with z along the axis of Vzz. These counts move charge from anions to cations, so they compare only between sites with like neighbours, and to about 0.03 electron. A positive imbalance makes Vzz more positive, but uneven p orbitals, which aren't counted, often outweigh it.", "The remaining notes are on the crystal's structure and ground state.", "The electrons with a U may settle in several states, and this is the lowest that a search found in this cell."]}, "run_times": {"this_property": ["r²SCAN+U single point with electric field gradients (40 atoms, 80 k-points, spin-polarised): 85 s on 16 vCPUs (AMD EPYC).", "r²SCAN+U single point (40 atoms, 80 k-points, spin-polarised): 2.0 min on 16 vCPUs (AMD EPYC).", "Together these used 55 vCPU-minutes."]}}